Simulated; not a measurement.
{"material": "amorphous Zn₀.₈Ba₀.₂O₁ on 4H-SiC", "family": "amorphous insulators on GaN and silicon carbide", "design": {"channel": "4H-SiC", "host": "Zn", "guest": "Ba", "share": 0.2, "nitrogen": 0}, "what": "one cell of amorphous Zn₀.₈Ba₀.₂O₁", "formula": "Ba13Zn52O65", "method": "Quenched from the melt with the learned potential PET-MAD, which also gave the vibrations, and relaxed with its cell in r²SCAN (our DFT code). The gap with vibrations is from one snapshot, so its difference from the gap at rest is noisy. A gap is at Γ. It passes over one filled level for every 20 anions, and up to as many empty ones that are spread over fewer than ten atoms. The optical permittivity is from r²SCAN in VASP.", "check_against_measurements": {"summary": "Barriers for holes were compared with 18 photoemission values from three groups, mostly of simple oxides on GaN. A change of insulator within one group's values was 0.63 eV off, against 1.03 eV for predicting no change, but among the metal oxides alone it was hardly better than predicting no change. Barriers for electrons failed the same check (1.6 eV off, no better than no change), and oxynitrides, the interface's own dipole and the other properties are unchecked.", "properties": {"barrier for holes": {"bar": "missed, with an error in a change of 0.63 eV, where 0.5 was allowed and predicting no change gives 1.03", "least_change_taken_as_resolved": "0.65 eV"}}, "failed": {"barrier for electrons": "an error in a change of 1.63 eV, against a bar of 0.50 and 1.60 for predicting no change"}}, "known_limit": "Against 12 measured cases on GaN and SiC, ten of this method's conduction edges were within about 0.8 eV, as often high as low. MgO's was about 3 eV too low, and that of an oxide of Al and Ti 1.5 eV too high. So a change in the barrier for electrons between insulators was no better than predicting none.", "caveats": ["By our own rule, a cell is partly crystallised if its cations' strongest Bragg peak is over half a perfect crystal's. Glassy ones have 0.15 to 0.4 of it, and some lie between.", "The hybrid's gaps of these glasses can miss those of real films by about 2 eV either way. Silica's is 9.9 eV against a measured 8.9 (Afanas'ev and Stesmans, 2000), and MgO's barriers on GaN are 2.3 eV for holes and 0.1 for electrons, against a measured 1.2 and 2.8 (Supardan and colleagues, 2019)."], "quench_ps": 14.4, "partly_crystallised": false, "density_g_cm3": 5.349, "optical_permittivity_zz": 3.881, "gap_ev": {"r2scan": 1.869, "hse06": 3.008, "dielectric_dependent_pbe0": 3.802, "dielectric_dependent_pbe0_with_vibrations": 3.593}, "cations": {"Ba": {"anions_around": 5.923, "median_bond_angstrom": 2.734}, "Zn": {"anions_around": 3.904, "median_bond_angstrom": 1.971}}, "largest_force_left_ev_angstrom": 0.059, "structure_from_learned_potential": {"lattice_angstrom": [[12.476, 0.0, 0.0], [0.0, 12.476, 0.0], [0.0, 0.0, 12.476]], "sites_fractional": [["Zn", 0.2669, 0.0354, 0.4155], ["Ba", 0.4027, 0.6727, 0.1069], ["Zn", 0.3565, 0.2047, 0.3055], ["Zn", 0.4782, 0.3319, 0.1207], ["O", 0.9976, 0.2772, 0.589], ["O", 0.529, 0.8243, 0.7389], ["O", 0.441, 0.8949, 0.181], ["O", 0.4156, 0.4661, 0.0882], ["Zn", 0.1388, 0.0971, 0.1779], ["O", 0.422, 0.0869, 0.3809], ["Zn", 0.5888, 0.0171, 0.9261], ["O", 0.8222, 0.9341, 0.4267], ["O", 0.1433, 0.2768, 0.1231], ["Zn", 0.1711, 0.2975, 0.2747], ["O", 0.5174, 0.6084, 0.5972], ["O", 0.0021, 0.7985, 0.3479], ["Zn", 0.4014, 0.889, 0.8099], ["Zn", 0.883, 0.9156, 0.698], ["Ba", 0.1026, 0.524, 0.4014], ["O", 0.0484, 0.3077, 0.3688], ["O", 0.7778, 0.0923, 0.2691], ["O", 0.1155, 0.3121, 0.8458], ["Zn", 0.2004, 0.8386, 0.9892], ["O", 0.2465, 0.0491, 0.0674], ["Zn", 0.4903, 0.9057, 0.6043], ["Zn", 0.2804, 0.6863, 0.8514], ["O", 0.9028, 0.4925, 0.4404], ["O", 0.3378, 0.8163, 0.9241], ["Ba", 0.0397, 0.1428, 0.9397], ["Zn", 0.0188, 0.9197, 0.1], ["Ba", 0.8651, 0.6791, 0.535], ["Zn", 0.4372, 0.8602, 0.336], ["O", 0.4558, 0.6913, 0.3269], ["Zn", 0.516, 0.717, 0.4785], ["Zn", 0.6694, 0.7068, 0.2705], ["O", 0.8537, 0.2335, 0.8973], ["Zn", 0.8222, 0.0993, 0.421], ["Zn", 0.9241, 0.7322, 0.2315], ["O", 0.0594, 0.6231, 0.5781], ["Zn", 0.6934, 0.0243, 0.6493], ["O", 0.663, 0.4671, 0.419], ["O", 0.6939, 0.0165, 0.8165], ["Zn", 0.6544, 0.5647, 0.5402], ["Zn", 0.8052, 0.9423, 0.2575], ["Zn", 0.3436, 0.6191, 0.619], ["O", 0.5345, 0.8827, 0.4612], ["O", 0.9942, 0.6303, 0.1263], ["Zn", 0.5811, 0.8543, 0.1341], ["O", 0.218, 0.733, 0.7083], ["Zn", 0.6866, 0.8628, 0.4347], ["O", 0.3517, 0.9559, 0.6699], ["O", 0.6655, 0.8667, 0.2693], ["O", 0.6132, 0.31, 0.0255], ["Zn", 0.691, 0.3677, 0.14], ["O", 0.3008, 0.3449, 0.3422], ["Zn", 0.1549, 0.816, 0.3297], ["Zn", 0.6817, 0.6644, 0.9806], ["Zn", 0.4519, 0.1053, 0.7329], ["Zn", 0.2432, 0.0791, 0.6678], ["Zn", 0.8115, 0.1185, 0.8063], ["O", 0.7858, 0.1473, 0.6488], ["Zn", 0.8519, 0.5519, 0.1099], ["O", 0.6747, 0.6998, 0.4392], ["O", 0.2051, 0.6638, 0.9992], ["O", 0.3687, 0.5833, 0.774], ["Zn", 0.7227, 0.3016, 0.9217], ["O", 0.3482, 0.2122, 0.7073], ["Zn", 0.1247, 0.6035, 0.7136], ["O", 0.7488, 0.8764, 0.6474], ["Zn", 0.9216, 0.3434, 0.4685], ["Zn", 0.3136, 0.6698, 0.3991], ["O", 0.9989, 0.8233, 0.7269], ["O", 0.591, 0.6074, 0.8652], ["Zn", 0.1377, 0.6848, 0.1436], ["O", 0.3597, 0.7534, 0.5253], ["Ba", 0.9608, 0.7016, 0.9149], ["O", 0.2001, 0.1358, 0.3082], ["Zn", 0.5026, 0.1376, 0.4945], ["O", 0.6103, 0.7041, 0.1125], ["O", 0.2997, 0.5378, 0.4925], ["O", 0.8035, 0.6337, 0.2457], ["O", 0.2196, 0.132, 0.5289], ["O", 0.4098, 0.2015, 0.1606], ["O", 0.6494, 0.9715, 0.054], ["O", 0.7565, 0.7929, 0.9073], ["Zn", 0.2655, 0.8526, 0.5901], ["O", 0.2814, 0.9064, 0.3327], ["Zn", 0.0801, 0.9405, 0.799], ["O", 0.7609, 0.5444, 0.6574], ["Zn", 0.7928, 0.5017, 0.3339], ["Ba", 0.4768, 0.4243, 0.8851], ["Zn", 0.2938, 0.9397, 0.1718], ["O", 0.1937, 0.0521, 0.8116], ["Ba", 0.9547, 0.3918, 0.7562], ["O", 0.8765, 0.861, 0.1394], ["O", 0.0008, 0.0688, 0.1301], ["O", 0.0617, 0.8943, 0.9477], ["O", 0.7938, 0.2558, 0.4273], ["O", 0.3312, 0.2409, 0.9361], ["Zn", 0.7723, 0.8806, 0.0292], ["Zn", 0.311, 0.0759, 0.9273], ["Ba", 0.9137, 0.234, 0.2207], ["O", 0.9525, 0.044, 0.7546], ["Zn", 0.2444, 0.2533, 0.8095], ["O", 0.2084, 0.666, 0.2836], ["Ba", 0.6909, 0.3263, 0.6145], ["Ba", 0.5758, 0.089, 0.2199], ["Ba", 0.1702, 0.4527, 0.9906], ["O", 0.6672, 0.3809, 0.8055], ["O", 0.8186, 0.42, 0.1906], ["O", 0.5473, 0.0641, 0.62], ["Zn", 0.9865, 0.9258, 0.4402], ["Ba", 0.4657, 0.4756, 0.3348], ["Zn", 0.6772, 0.849, 0.7886], ["O", 0.1306, 0.8812, 0.5118], ["Zn", 0.5139, 0.6633, 0.7451], ["O", 0.587, 0.3205, 0.2452], ["Zn", 0.6549, 0.3118, 0.3816], ["Zn", 0.0866, 0.7721, 0.6097], ["Zn", 0.7131, 0.5315, 0.804], ["O", 0.5296, 0.2863, 0.4868], ["Ba", 0.3227, 0.3371, 0.5461], ["Zn", 0.9418, 0.1358, 0.6206], ["O", 0.9743, 0.078, 0.4728], ["O", 0.8004, 0.56, 0.9621], ["Zn", 0.2829, 0.2204, 0.0797], ["Zn", 0.0888, 0.1873, 0.4644], ["O", 0.4503, 0.0334, 0.8693], ["O", 0.1561, 0.8477, 0.1479], ["O", 0.0655, 0.5431, 0.8325]]}, "structure_after_r2scan": {"lattice_angstrom": [[12.857, 0.062, -0.293], [0.062, 12.94, 0.117], [-0.293, 0.117, 11.624]], "sites_fractional": [["Zn", 0.2771, 0.0429, 0.4152], ["Ba", 0.4128, 0.653, 0.1196], ["Zn", 0.3566, 0.2172, 0.3053], ["Zn", 0.4609, 0.3598, 0.1366], ["O", 0.0016, 0.2667, 0.5858], ["O", 0.5296, 0.8215, 0.7483], ["O", 0.4389, 0.876, 0.187], ["O", 0.3979, 0.4574, 0.037], ["Zn", 0.1419, 0.1066, 0.1442], ["O", 0.4138, 0.1085, 0.4015], ["Zn", 0.5982, 0.0163, 0.9313], ["O", 0.8459, 0.8941, 0.4601], ["O", 0.1735, 0.2682, 0.0789], ["Zn", 0.1742, 0.2998, 0.2413], ["O", 0.5183, 0.5857, 0.6162], ["O", 0.0242, 0.804, 0.3628], ["Zn", 0.4166, 0.8876, 0.8177], ["Zn", 0.863, 0.9223, 0.6277], ["Ba", 0.0729, 0.5468, 0.3658], ["O", 0.0597, 0.3057, 0.3471], ["O", 0.7579, 0.0761, 0.2888], ["O", 0.17, 0.3525, 0.7731], ["Zn", 0.1784, 0.8358, 0.9786], ["O", 0.2625, 0.046, 0.0711], ["Zn", 0.4724, 0.9359, 0.5981], ["Zn", 0.2805, 0.7091, 0.8587], ["O", 0.9214, 0.4756, 0.481], ["O", 0.3175, 0.85, 0.9287], ["Ba", 0.0711, 0.1758, 0.8832], ["Zn", 0.0115, 0.9326, 0.0881], ["Ba", 0.8687, 0.6815, 0.5345], ["Zn", 0.4213, 0.8322, 0.3464], ["O", 0.4426, 0.6716, 0.3445], ["Zn", 0.5091, 0.7083, 0.502], ["Zn", 0.6855, 0.6994, 0.2983], ["O", 0.8717, 0.2409, 0.83], ["Zn", 0.802, 0.1211, 0.435], ["Zn", 0.9301, 0.7508, 0.2428], ["O", 0.0692, 0.6402, 0.5571], ["Zn", 0.6706, 0.0377, 0.6532], ["O", 0.6826, 0.4663, 0.4528], ["O", 0.7073, 0.024, 0.8265], ["Zn", 0.666, 0.5671, 0.5761], ["Zn", 0.8018, 0.9343, 0.2956], ["Zn", 0.3428, 0.5967, 0.6329], ["O", 0.5198, 0.866, 0.4726], ["O", 0.9949, 0.6451, 0.1429], ["Zn", 0.5809, 0.8447, 0.1562], ["O", 0.1883, 0.7508, 0.7286], ["Zn", 0.6757, 0.8512, 0.4735], ["O", 0.3416, 0.9516, 0.6716], ["O", 0.6728, 0.8559, 0.2998], ["O", 0.7286, 0.2658, 0.0636], ["Zn", 0.7078, 0.39, 0.1407], ["O", 0.2985, 0.3508, 0.3257], ["Zn", 0.1646, 0.8214, 0.3218], ["Zn", 0.6779, 0.6685, 0.999], ["Zn", 0.435, 0.1213, 0.7603], ["Zn", 0.1974, 0.0273, 0.6466], ["Zn", 0.8266, 0.105, 0.7957], ["O", 0.7815, 0.1239, 0.5986], ["Zn", 0.8646, 0.5629, 0.1399], ["O", 0.6648, 0.6935, 0.4699], ["O", 0.2189, 0.6685, 0.0046], ["O", 0.3709, 0.6092, 0.7939], ["Zn", 0.7582, 0.2931, 0.9134], ["O", 0.3989, 0.2488, 0.6743], ["Zn", 0.1192, 0.6175, 0.7111], ["O", 0.7146, 0.8916, 0.6356], ["Zn", 0.9374, 0.3306, 0.4435], ["Zn", 0.3042, 0.6492, 0.4093], ["O", 0.9585, 0.8141, 0.6936], ["O", 0.5937, 0.6, 0.8798], ["Zn", 0.1353, 0.6945, 0.1339], ["O", 0.3509, 0.7306, 0.5448], ["Ba", 0.9319, 0.6952, 0.8981], ["O", 0.1976, 0.1384, 0.293], ["Zn", 0.4707, 0.1842, 0.5325], ["O", 0.6142, 0.6989, 0.1408], ["O", 0.2868, 0.5217, 0.5064], ["O", 0.829, 0.6437, 0.2934], ["O", 0.2054, 0.1283, 0.528], ["O", 0.4268, 0.2177, 0.1576], ["O", 0.6447, 0.96, 0.074], ["O", 0.745, 0.7931, 0.923], ["Zn", 0.2678, 0.8312, 0.6117], ["O", 0.2846, 0.9085, 0.345], ["Zn", 0.0404, 0.9192, 0.7876], ["O", 0.7817, 0.5572, 0.6914], ["Zn", 0.8049, 0.4939, 0.3659], ["Ba", 0.4829, 0.4372, 0.8424], ["Zn", 0.2976, 0.9305, 0.1702], ["O", 0.1609, 0.0133, 0.8033], ["Ba", 0.9556, 0.4221, 0.7113], ["O", 0.8811, 0.8799, 0.1601], ["O", 0.009, 0.0811, 0.0784], ["O", 0.0341, 0.8623, 0.9424], ["O", 0.8007, 0.2725, 0.3975], ["O", 0.3129, 0.1723, 0.8875], ["Zn", 0.7698, 0.8846, 0.0463], ["Zn", 0.2882, 0.0169, 0.9095], ["Ba", 0.884, 0.2065, 0.1931], ["O", 0.9407, 0.0302, 0.7252], ["Zn", 0.2854, 0.2711, 0.7721], ["O", 0.2083, 0.6743, 0.2834], ["Ba", 0.7131, 0.3146, 0.6173], ["Ba", 0.5605, 0.0698, 0.2459], ["Ba", 0.1963, 0.4612, 0.9649], ["O", 0.6716, 0.3818, 0.819], ["O", 0.835, 0.4341, 0.2166], ["O", 0.5284, 0.0732, 0.637], ["Zn", 0.9972, 0.933, 0.4393], ["Ba", 0.4664, 0.4609, 0.4127], ["Zn", 0.6768, 0.8527, 0.7891], ["O", 0.1334, 0.9127, 0.5463], ["Zn", 0.5154, 0.6729, 0.7593], ["O", 0.5851, 0.3936, 0.2281], ["Zn", 0.662, 0.3311, 0.3627], ["Zn", 0.0754, 0.7844, 0.5946], ["Zn", 0.7225, 0.5243, 0.8377], ["O", 0.5608, 0.2847, 0.4721], ["Ba", 0.2078, 0.3349, 0.536], ["Zn", 0.9522, 0.1325, 0.6029], ["O", 0.9665, 0.0805, 0.439], ["O", 0.7933, 0.5647, 0.9896], ["Zn", 0.3123, 0.196, 0.0505], ["Zn", 0.0897, 0.1587, 0.4113], ["O", 0.4584, 0.0226, 0.882], ["O", 0.1507, 0.8579, 0.1463], ["O", 0.0559, 0.5508, 0.8284]]}, "run_times": ["r²SCAN and HSE06 on the channel's crystal in our DFT code (8 atoms): 8 s on 16 vCPUs (Intel Xeon).", "melt, quench and vibrations of the glass with PET-MAD, 6 runs (130 atoms): 1,523 to 2,144 s each on 4 vCPUs (AMD EPYC, Intel Xeon).", "r²SCAN relaxation of the glass in our DFT code, 6 runs (130 atoms): 283 to 1,526 s each on 16 vCPUs (Intel Xeon).", "levels of the glass in our DFT code, once with HSE06 and twice with dielectric-dependent PBE0, 6 runs (130 atoms): 725 to 3,055 s each on 16 vCPUs (Intel Xeon).", "melt and quench of the insulator on the channel with PET-MAD, 10 runs (300 atoms): 898 to 1,646 s each on 16 vCPUs (AMD EPYC, Intel Xeon).", "r²SCAN relaxation of the stack in our DFT code, 10 runs (396 atoms): 366 to 791 s each on 16 vCPUs (AMD EPYC, Intel Xeon)."]}